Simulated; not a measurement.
{"formula": "ZrFeNi", "space_group": "Imma", "property": "orbital make-up of the electronic states", "method": {"name": "r²SCAN, with Löwdin's projections of the states", "program": "our DFT code", "known_error": "In our tests on 61 crystals, our DFT code and VASP agreed within 0.05 eV on a centre and 1 point on a share nine times in ten, but another choice of orbitals often changes a share by 10 to 60% of itself, and typically moves a centre by 0.1 eV, or by 0.3 for an early metal's d and 0.7 for a metal's p."}, "notes": ["Our DFT code projects the states on free atoms' orbitals, made orthogonal by Löwdin's method, and our own script averages over energy, so counts and shares are approximate.", "A shell's centre is the mean energy of the middle 80% of its filled states, over all its element's atoms, and its marks are the means around their 10% and 90% points. Its count includes its share of the bonds, so a formally empty shell has one too.", "Energies are from the Fermi level, and states are counted down to −12 eV, or −17 for Zr 4d. A shell may have gaps between its marks, so its centre is a mean and needn't be a level. Weight in a distant band can pull a mark far out, and the centre too.", "Densities of states are of both spins, and are converged to about 5%, except beside narrow peaks and in dips. Those at the Fermi level are averaged over about 0.1 eV, so beside a steep edge they take in its tail.", "The rest of the states lies in shells that aren't named, such as most elements' outer s, or in no orbital, as between the atoms. Most metals' empty p shells aren't projected on, so their neighbours' counts and shares take in part of that weight.", "The remaining notes are on the crystal's structure and ground state.", "r²SCAN puts the magnetic metals Cr, Fe and Co too low in energy beside many of their compounds, so one that has been made can seem unstable, most of all where that element is among its competing phases.", "r²SCAN can give a metal moments that are too large, or that the real one lacks, and can choose the wrong order."], "caution": "The crystal's structure or ground state is in some doubt; see the notes after the results.", "values": {"filled_shells": {"Zr 4d": {"electrons_per_atom": 3.2, "centre_eV": -2.38, "lower_mark_eV": -4.7, "upper_mark_eV": -0.5}, "Fe 3d": {"electrons_per_atom": 6.7, "centre_eV": -2.76, "lower_mark_eV": -4.4, "upper_mark_eV": -0.8}, "Ni 3d": {"electrons_per_atom": 8.8, "centre_eV": -2.45, "lower_mark_eV": -3.8, "upper_mark_eV": -1.1}}, "states_at_the_fermi_level_per_eV_per_atom": 0.91, "mean_states_per_eV_per_atom_in_ranges_from_the_fermi_level": {"−1.5 to 0 eV": 1.01, "−0.3 to 0 eV": 0.78, "0 to 0.3 eV": 1.08, "0 to 1.5 eV": 1.09}, "shares_at_the_fermi_level_percent": {"Zr 4d": 35, "Fe 3d": 30, "Ni 3d": 25, "the rest": 11}, "states_at_the_fermi_level_per_eV_per_atom_of_its_element": {"Zr 4d": 0.95, "Fe 3d": 0.81, "Ni 3d": 0.67}}, "structure": {"cell": {"a": 4.886, "b": 5.003, "c": 7.05}, "sites": [["Zr", "4e", 0, 0.25, 0.622], ["Fe", "4c", 0.25, 0.25, 0.25], ["Ni", "4a", 0, 0, 0]], "relaxed_in": "r²SCAN", "starting_structure": "a calculated one from the Alexandria database"}, "ground_state": {"method": "r²SCAN", "program": "our DFT code", "energy_above_hull_meV_per_atom": 79, "magnetic_order": "antiferromagnetic"}, "notes_on_the_results": {"notes": ["Within 1.5 eV of the Fermi level the density of states, per eV and atom and averaged over about 0.1 eV, is highest (1.66) at −1.45 eV. Within 1.5 eV of the Fermi level it is lowest (0.73) at −0.15 eV.", "The remaining notes are on the crystal's structure and ground state.", "In its magnetic order, a distortion strains the crystal by up to 0.3%, which is averaged out in the structure that is given."]}, "run_times": {"this_property": ["Our DFT code, r²SCAN single point with density of states (12 atoms, 9×9×9 k-mesh, 16×16×16 k-mesh for the density of states, spin-polarised): 2.5 min on 16 vCPUs (AMD EPYC)."]}}